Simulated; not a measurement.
{"formula": "LaAgIn", "space_group": "P-6m2", "property": "electric field gradients and quadrupole couplings", "method": {"name": "r²SCAN", "program": "dft", "known_error": "In our tests on 74 crystals, none a known magnet or with a U, 83 quadrupole couplings lay typically 10% from the measured ones, but small ones can be far off, and in four salts with nearly degenerate d orbitals Fe's Mössbauer splittings were mostly 1.6 to 3 times too large."}, "notes": ["The gradients are for atoms at rest. Vzz is the tensor's principal value of largest size. A coupling is the size of eQVzz/h, for the isotope's tabulated quadrupole moment Q (Stone, IAEA, INDC(NDS)-0833, 2021).", "Spin–orbit coupling is left out, which can move the gradients at and beside In. In our tests it moved some heavy elements' by next to nothing, and Bi's in Bi₂Se₃ by over half.", "The gradients are those of the magnetic state, whose order, uneven filling of the orbitals or slight distortion can give a site a gradient or an asymmetry that the structure's symmetry forbids. Where it makes a site's atoms differ, the largest is given. An NQR line leaves out the hyperfine field of that order, which would split it."], "caution": "Some of these results are doubtful; see the notes after them.", "structure": {"cell": {"a": 4.94, "c": 3.772}, "sites": [["La", "1a", 0, 0, 0], ["Ag", "1d", "1/3", "2/3", 0.5], ["In", "1f", "2/3", "1/3", 0.5]], "relaxed_in": "r²SCAN", "starting_structure": "a calculated one from the Alexandria database"}, "values": {"sites": {"La": {"Vzz_1e21_V_per_m2": -0.65, "asymmetry": 0.0, "isotope": "139La", "quadrupole_coupling_size_MHz": 3.22, "highest_NQR_line_MHz": 0.689}, "Ag": {"Vzz_1e21_V_per_m2": 18.2, "asymmetry": 0.0}, "In": {"Vzz_1e21_V_per_m2": 14.9, "asymmetry": 0.0, "Vzz_axis": "along c", "isotope": "115In", "quadrupole_coupling_size_MHz": 278, "highest_NQR_line_MHz": 46.3}}}, "ground_state": {"method": "r²SCAN", "program": "dft", "energy_above_hull_meV_per_atom": 21, "magnetic_order": "ferromagnetic", "kind_of_order_is_decided_in_this_method": false}, "notes_on_the_results": {"notes": ["By Löwdin's projections, In's p orbital along the axis of Vzz holds 0.71 electrons, and the two across it 0.94 each on average. These counts move charge from anions to cations, so they compare only between sites with like neighbours, and to about 0.03 electron. In our tests such counts followed large changes of a gradient, but not always those of about 10%.", "At La and Ag, a coarser mesh of k-points may change the gradient by up to a quarter, or by 0.04 × 10²¹ V/m² where it is small.", "The remaining notes are on the crystal's structure and ground state.", "The crystal lies 21 meV per atom above another structure of this formula, one from Alexandria in space group Imm2.", "The magnetic order is undecided, since the lowest states are too close to rank with confidence. DFT often gives a metal weak moments that the real one lacks, so this one's may not be real."]}, "run_times": {"this_property": ["r²SCAN single point with electric field gradients (3 atoms, 15,870 k-points, spin-polarised): 84 s on 16 vCPUs (AMD EPYC).", "r²SCAN single point with electric field gradients (3 atoms, 6,358 k-points, spin-polarised): 2.0 min on 4 vCPUs (AMD EPYC).", "r²SCAN single point (3 atoms, 3,528 k-points, spin-polarised): 99 s on 4 vCPUs (AMD EPYC).", "Together these used 37 vCPU-minutes."]}}